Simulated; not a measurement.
{"formula": "YbIr2", "space_group": "Fd-3m", "property": "a calculation that gave no result", "of": {"calculation": "a slab", "settings": {"faces": 3, "most_electrons": 2100, "hybrid_electrons": 1200, "states": true, "thickness": 12, "hybrid": false}, "face": "(1 1 1)", "cut": "2 of 3"}, "method": {"name": "a slab, for the crystal as relaxed in r²SCAN", "program": "dft"}, "notes": ["The remaining notes are on the crystal's structure and ground state.", "r²SCAN binds trivalent Yb too weakly, by about 0.6 eV for each Yb atom beyond its usual error, and divalent YbCl₂ by 0.4, in our tests against measurement. It also puts Yb's filled 4f levels too high, which narrows the gap of a compound of divalent Yb or closes it."], "caution": "Some of these results are doubtful; see the notes after them.", "structure": {"origin_choice": 2, "cell": {"a": 7.498}, "sites": [["Yb", "8a", 0.125, 0.125, 0.125], ["Ir", "16d", 0.5, 0.5, 0.5]], "relaxed_in": "r²SCAN", "starting_structure": "a measured one from the Crystallography Open Database"}, "ground_state": {"method": "r²SCAN", "program": "dft", "energy_above_hull_meV_per_atom": 0, "magnetic_order": "antiferromagnetic"}, "notes_on_the_results": {"notes": ["Those differ slightly, which adds to the error of any difference between the runs, and can by itself fail a check.", "The slab of (1 1 1) gave no values. A run needed more time or memory than it was given.", "The remaining notes are on the crystal's structure and ground state.", "DFT often gives a metal weak moments that the real one lacks, so this one's may not be real.", "Spin–orbit coupling takes the ground state's density of states at the Fermi level from 1.95 to 2.89 per eV per atom. So large a change may come from a sharp peak, and is then unreliable.", "Spin–orbit coupling takes the ground state's largest spin moment from 0.43 to 0.23 μB."]}, "run_times": {"this_calculation": ["The learned potential PET-OMat, first guess at the structure, which DFT may not use (12 atoms): 11 s on 4 vCPUs (AMD EPYC).", "The learned potential PET-OMat, screening and relaxations of candidate slabs, 3 runs (at most 96 atoms): from 57 s (1 face) to 2.5 min (7 faces) on 16 vCPUs (AMD EPYC), summing to 4.5 min.", "r²SCAN relaxation in a fixed cell, 2 runs (36 atoms, 28 k-points, spin-polarised, cell with vacuum): 7.8 min (6 steps) and 15 min (7 steps) on 16 vCPUs (AMD EPYC).", "r²SCAN single point, 5 runs (spin-polarised): from 2.9 min (12 atoms, 990 k-points) to 21 min (36 atoms, 66 k-points, cell with vacuum) on 16 vCPUs (AMD EPYC), summing to 37 min.", "r²SCAN relaxation in a fixed cell, with its SCF unconverged, 7 runs (spin-polarised, cell with vacuum): from 9.0 min (24 atoms, 49 k-points) to 5.0 h (72 atoms, 21 k-points) on 16 vCPUs (AMD EPYC), summing to 15 h.", "r²SCAN relaxation in a fixed cell, out of memory, 3 runs (spin-polarised, cell with vacuum): from 6 s (72 atoms, 21 k-points) to 9 s (48 atoms, 28 k-points) on 32 vCPUs (AMD EPYC), summing to 22 s.", "r²SCAN relaxation in a fixed cell, unfinished (72 atoms, 21 k-points, spin-polarised, cell with vacuum): 5.2 h on 16 vCPUs (AMD EPYC).", "r²SCAN relaxation in a fixed cell, unfinished (36 atoms, 28 k-points, spin-polarised, cell with vacuum): 5.0 h on 32 vCPUs (AMD EPYC).", "r²SCAN relaxation in a fixed cell (24 atoms, 49 k-points, spin-polarised, cell with vacuum, 6 steps): 70 min on 16 vCPUs (AMD EPYC).", "r²SCAN single point, with its SCF unconverged (24 atoms, 121 k-points, spin-polarised, cell with vacuum): 16 min on 16 vCPUs (AMD EPYC).", "r²SCAN single point (24 atoms, 121 k-points, spin-polarised, cell with vacuum): 38 min on 32 vCPUs (Intel Xeon).", "Together these used 551 vCPU-hours."]}}